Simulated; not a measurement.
{"formula": "CaOsF6", "space_group": "R-3", "property": "Mössbauer parameters", "of": {"nucleus": "189Os"}, "method": {"name": "r²SCAN", "program": "dft", "known_error": "These runs use the DFT code's usual PAW data, as the ground state did."}, "notes": ["The parameters are for atoms at rest. Velocities are for the γ ray of 36.2 keV. The coupling is eQVzz, for the ground level's tabulated quadrupole moment Q of +860 mb (Stone, IAEA, INDC(NDS)-0833, 2021).", "The hyperfine field rests on the calculated magnetic order, leaves out its orbital and dipolar parts, which can be as large, and isn't given as a value. It has hardly been tested at this nucleus, and may be several times off.", "The isomer shift is against a source of ¹⁸⁹Ir, from the density at the nucleus by a straight line that is fitted to the measured shifts of 5 sites. So few sites, none of them in an alloy, make the known error itself unsure, and three of them are complex ions, which we calculated in salts of our own choice. We haven't compared this nucleus's calculated couplings with measured ones.", "Spin–orbit coupling is left out, which can move the gradients at and beside Os. In our tests it moved some heavy elements' by next to nothing, and Bi's in Bi₂Se₃ by over half.", "The gradients are those of the magnetic state, whose order, uneven filling of the orbitals or slight distortion can give a site a gradient or an asymmetry that the structure's symmetry forbids.", "The gradient at Os depends on how its open d shell is filled, which spin–orbit coupling, left out here, can change. In our tests on four salts of Fe with nearly degenerate d orbitals, the splittings were mostly 1.6 to 3 times too large.", "The remaining notes are on the crystal's structure and ground state.", "The magnetic orders were compared without spin–orbit coupling, which is strong on Os, and can change which is lowest.", "r²SCAN can choose the wrong magnetic order, or give one to a crystal that really has none."], "caution": "The crystal's structure or ground state is in some doubt; see the notes after the results.", "structure": {"cell": {"a": 5.311, "c": 15.004}, "sites": [["Ca", "3a", 0, 0, 0], ["Os", "3b", 0, 0, 0.5], ["F", "18f", 0.0305, 0.3817, 0.2441]], "relaxed_in": "r²SCAN", "starting_structure": "a calculated one, made by putting other elements into a structure from the Materials Project or the Crystallography Open Database and relaxing it with the learned potential PET-OMat"}, "values": {"sites": {"Os": {"isomer_shift_mm_per_s": 1.62, "quadrupole_coupling_mm_per_s": 31.51, "Vzz_1e21_V_per_m2": 44.2, "asymmetry": 0.29, "Vzz_axis": "at 40° to its shortest bond (to F)", "contact_hyperfine_field_T": null}}}, "ground_state": {"method": "r²SCAN", "program": "dft", "energy_above_hull_meV_per_atom": 0, "magnetic_order": "antiferromagnetic", "kind_of_order_is_decided_in_this_method": false}, "notes_on_the_results": {"notes": ["At Os the calculation gives a contact hyperfine field of size 100.1 T.", "By Löwdin's projections in the DFT code, Os's d orbitals hold 5.68 electrons, and dxy + dx²−y² − (dxz + dyz)/2 − dz² is +0.74, with z along the axis of Vzz. These counts move charge from anions to cations, so they compare only between sites with like neighbours, and to about 0.03 electron. A positive imbalance makes Vzz more positive, but uneven p orbitals, which aren't counted, often outweigh it.", "The remaining notes are on the crystal's structure and ground state.", "The magnetic order is undecided, since the lowest states are too close to rank with confidence.", "In its magnetic order, a distortion strains the crystal by up to 1.8% and shifts atoms by up to 0.04 Å, which is averaged out in the structure that is given.", "Without a U, the gap in r²SCAN of a compound with moments on an open d shell can be several times too narrow.", "By the formula's charges, its Os has four 5d electrons, and in an octahedron spin–orbit coupling usually leaves such an ion with no moment (J = 0). So the real crystal may well have no moments on Os, and no order of them. In our tests K₂OsBr₆ and Ba₂YIrO₆ kept their moments even with the coupling, though both are really non-magnetic (Warzanowski et al., doi:10.1103/PhysRevB.108.125120, 2023; and Hammerath et al., arXiv:1707.06027, 2017)."]}, "run_times": {"this_property": ["r²SCAN single point with electric field gradients (16 atoms, 168 k-points, spin-polarised): 23 s on 16 vCPUs (Intel Xeon).", "r²SCAN single point (16 atoms, 168 k-points, spin-polarised): 37 s on 16 vCPUs (Intel Xeon).", "Together these used 16 vCPU-minutes."]}}